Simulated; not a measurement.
{"formula": "RaSrMnAmO6", "space_group": "F-43m", "property": "electric field gradients and quadrupole couplings", "method": {"name": "r²SCAN+U (U = 1.7 eV on Mn)", "program": "dft", "known_error": "In our tests on 74 crystals, none a known magnet or with a U, 83 quadrupole couplings lay typically 10% from the measured ones, but small ones can be far off, and in four salts with nearly degenerate d orbitals Fe's Mössbauer splittings were mostly 1.6 to 3 times too large."}, "notes": ["The gradients are for atoms at rest. Vzz is the tensor's principal value of largest size. A coupling is the size of eQVzz/h, for the isotope's tabulated quadrupole moment Q (Stone, IAEA, INDC(NDS)-0833, 2021).", "Spin–orbit coupling is left out, which can move the gradients at and beside Am. In our tests it moved some heavy elements' by next to nothing, and Bi's in Bi₂Se₃ by over half.", "We haven't compared a gradient at Ra with measurement, so the known error doesn't cover it.", "The remaining notes are on the crystal's structure and ground state.", "Nearly all the compounds of Am and Ra from which the hull is built are copies of like elements' compounds, so a missing competing phase is likelier than usual.", "A partly filled 5f shell has several states in r²SCAN, and a calculation can end in one that is up to 0.1 eV per atom above the lowest, with another gap and another ranking of the magnetic orders. In our tests against measurement, r²SCAN bound trivalent americium too weakly, by about 0.8 eV for each Am atom, and tetravalent by 0.4. So it can make americium divalent where it really isn't.", "The ground state's moments on americium are the spins alone, without the orbital moments that spin–orbit coupling brings. In trivalent americium, the usual kind, the orbital moment cancels the spin, so americium may really have no moment.", "r²SCAN puts the filled 5f levels of americium too high and the empty ones too low, so the real gap may be much wider than r²SCAN's, as it was by 1.5 to 2 eV in our tests of three dioxides.", "r²SCAN+U can choose the wrong magnetic order, or give one to a crystal that really has none."], "caution": "The crystal's structure or ground state is in some doubt; see the notes after the results.", "structure": {"cell": {"a": 8.242}, "sites": [["Ra", "4a", 0, 0, 0], ["Sr", "4b", 0.5, 0.5, 0.5], ["Mn", "4c", 0.25, 0.25, 0.25], ["Am", "4d", 0.75, 0.75, 0.75], ["O", "24g", 0.0157, 0.25, 0.25]], "relaxed_in": "r²SCAN+U (U = 1.7 eV on Mn)", "starting_structure": "a guess, made by putting other elements into another crystal's structure, with its cell estimated from like compounds, by learned potentials and a fit to DFT's volumes"}, "values": {"sites": {"Ra": {"Vzz_1e21_V_per_m2": 1.03, "asymmetry": 0.0}, "Sr": {"Vzz_1e21_V_per_m2": 0.25, "asymmetry": 0.0, "isotope": "87Sr", "quadrupole_coupling_size_MHz": 1.86, "highest_NQR_line_MHz": 0.31}, "Mn": {"Vzz_1e21_V_per_m2": -2.14, "asymmetry": 0.0, "isotope": "55Mn", "quadrupole_coupling_size_MHz": 17.1, "highest_NQR_line_MHz": 5.13}, "Am": {"Vzz_1e21_V_per_m2": null}, "O": {"Vzz_1e21_V_per_m2": 7.44, "asymmetry": 0.32, "Vzz_axis": "along ⟨100⟩ (towards a neighbouring Mn)", "isotope": "17O", "quadrupole_coupling_size_MHz": 4.61, "highest_NQR_line_MHz": 1.36}}}, "ground_state": {"method": "r²SCAN+U", "program": "dft", "energy_above_hull_meV_per_atom": 75, "magnetic_order": "antiferromagnetic"}, "notes_on_the_results": {"notes": ["In 10²¹ V/m², Vzz comes out as −4.62 (asymmetry 0.00) at Am. That isn't given as a value, since the f shell may be partly filled, and this calculation can't be relied on for which of its orbitals are filled.", "By Löwdin's projections, O's p orbital along the axis of Vzz holds 1.51 electrons, and the two across it 1.70 each on average. These counts move charge from anions to cations, so they compare only between sites with like neighbours, and to about 0.03 electron. In our tests an imbalance of under 0.2 electron followed the gradient poorly.", "The gradients are those of the magnetic state, whose order, uneven filling of the orbitals or slight distortion can give a site a gradient or an asymmetry that the structure's symmetry forbids. Where it makes a site's atoms differ, the largest is given. Vzz runs from +5.54 to +7.44 at O. An NQR line leaves out the hyperfine field of that order, which would split it.", "The remaining notes are on the crystal's structure and ground state.", "Another structure of this formula, one built by analogy with a form of BaSrNdMnO₆, in space group C2/c, lies 6 meV per atom below the crystal.", "In its magnetic order, a distortion strains the crystal by up to 1.0% and shifts atoms by up to 0.01 Å, which is averaged out in the structure that is given."]}, "run_times": {"this_property": ["r²SCAN+U single point with electric field gradients (20 atoms, 150 k-points, spin-polarised): 15 s on 16 vCPUs (AMD EPYC).", "r²SCAN+U single point (20 atoms, 150 k-points, spin-polarised): 15 s on 16 vCPUs (AMD EPYC).", "Together these used 8.0 vCPU-minutes."]}}